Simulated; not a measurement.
{"formula": "Pt3Te4", "space_group": "R-3m", "property": "dilute substitutional solute", "of": {"solute": "Al"}, "method": {"name": "r²SCAN+rVV10 supercell, relaxed in a fixed cell and corrected for its strain", "program": "dft", "known_error": "In pure non-magnetic metals, plain r²SCAN missed 22 measured heats of solution by 0.13 eV on average and up to 0.5, 32 changes of volume by 0.6 Å³ and up to 3.8, with transition metals' the worst, and 18 bindings with a vacancy by 0.07 eV and up to 0.2, and all three heats at saturation were 0.3 to 0.7 eV too high; no compound was checked."}, "notes": ["One atom of Al took the place of one of Te or Pt in a supercell of 49 atoms that repeats every 10.6 Å, and the atoms were relaxed in the fixed cell. Each of four unlike sites was calculated.", "An element's sites are numbered in the order in which the structure lists them.", "The values leave out spin–orbit coupling."], "values": {"replaces": "Te", "site": ["Te", "6c", 0, 0, 0.4459], "heat_of_solution_from_its_element_eV": -0.61, "chemical_potential_of_the_replaced_atom_for_that_heat_from_its_element_eV": -0.65, "heat_of_solution_at_saturation_eV": 1.68, "change_of_volume_Å3_per_solute_atom": 0.6}, "structure": {"cell": {"a": 3.996, "c": 35.965}, "sites": [["Pt", "3a", 0, 0, 0], ["Pt", "6c", 0, 0, 0.1464], ["Te", "6c", 0, 0, 0.2949], ["Te", "6c", 0, 0, 0.4459]], "relaxed_in": "r²SCAN+rVV10", "starting_structure": "a measured one from the Crystallography Open Database"}, "ground_state": {"method": "r²SCAN+rVV10", "program": "dft", "energy_above_hull_meV_per_atom": 0, "magnetic_order": "none"}, "notes_on_the_results": {"notes": ["Its heat of solution on Te2 is −0.61 eV, counted from fcc Al (space group Fm-3m), so dissolving it gives off heat. That is for the growth of the host that favours the solute most, with a chemical potential, counted from the element at 0 K, of −0.65 eV for Te, in equilibrium with solid PtTe from the Materials Project. The heat would be −0.18 eV on Te1, 0.11 eV on Pt1 and 0.19 eV on Pt2, in the growth that favours each. So those differences needn't be site preferences. The Al prefers the site of Te2 to that of Pt1 by 0.89 eV where the host is grown poorest in Te, and the site of Te2 to that of Pt1 by 0.60 eV where it is poorest in Pt. At saturation the heat on Te2 is 1.68 eV, with chemical potentials, counted from the elements at 0 K, of −2.17 eV for Al and −0.53 eV for Te, in equilibrium with solid Pt₂Te₃ from the Materials Project and solid Pt₂Al from the Materials Project. The higher the heat at saturation, the less dissolves.", "With the Al on Te2, relaxing moves the nearest atoms: 3 Pt by 0.07 Å outwards. The Al ends 1.05 Å off the site, and as nearest neighbours has 6 Pt at 2.41 to 2.76 Å. By the cell's stress and the host's bulk modulus, each atom of Al would swell the crystal by 0.6 Å³, or 3% of a mean atom's volume. This state has no moments, and no run started with one on the solute.", "On Te1 the Al would change the volume by −2.0 Å³, and has 3 Pt at 2.47 Å. On Pt1 it would change the volume by +2.2 Å³, and has 6 Te at 2.76 Å. On Pt2 it would change the volume by +3.0 Å³, and has 3 Pt at 2.59 Å and 3 Te at 2.78 Å.", "No site between the atoms was calculated. Each cell was relaxed again after the Al had been pushed 0.3 Å off its place, so that no symmetry could hold it. That gained no more than 0.02 eV. A lower form may still have been missed. Zero-point motion and the entropy of vibrations are left out."]}, "run_times": {"this_property": ["Choice of a supercell: 4 s on 16 vCPUs (AMD EPYC).", "r²SCAN+rVV10 single point (7 atoms, 1,008 k-points): 28 s on 16 vCPUs (AMD EPYC).", "r²SCAN+rVV10 single point, 10 runs: from 37 s (7 atoms, 1,008 k-points) to 4.6 min (49 atoms, 144 k-points) on 16 vCPUs (AMD EPYC), summing to 23 min.", "r²SCAN+rVV10 relaxation in a fixed cell, 12 runs (49 atoms, 18 k-points): from 36 s (4 steps) to 2.1 min (9 steps) on 16 vCPUs (AMD EPYC), summing to 16 min.", "Together these used 11 vCPU-hours.", "Its runs, timed or not, include those on the perfect crystal, but not any shared ones behind its elements' energies and its competing phases."]}}